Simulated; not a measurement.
{"formula": "SrB2S4", "space_group": "I4/m", "property": "effective masses", "method": {"name": "r²SCAN without spin–orbit coupling or phonons, as the bare bands' conductivity masses, averaged over each edge's carriers at 300 K", "program": "The DFT code and BoltzTraP2 26.3.1", "known_error": "In our tests against HSE06 with spin–orbit coupling, r²SCAN's mean masses were 8% off for the electrons of 12 semiconductors and 13% off for the holes of nine, which were mostly too light."}, "notes": ["A carrier's mass is the harmonic mean over directions.", "The distance to the next band is the least at one k-point, among the states within 0.1 eV of the edge.", "Coordinates of k are in the reciprocal axes of the conventional cell.", "The remaining notes are on the crystal's structure and ground state.", "The gap in r²SCAN is typically 20 to 30% too narrow, by our tests."], "structure": {"cell": {"a": 7.329, "c": 5.105}, "sites": [["Sr", "2a", 0, 0, 0], ["B", "4d", 0, 0.5, 0.25], ["S", "8h", 0.158, 0.3805, 0]], "relaxed_in": "r²SCAN", "starting_structure": "a calculated one from the Alexandria database"}, "values": {"electron_mass_mₑ": 0.5, "electron_masses_by_direction_mₑ": {"in the ab plane": 0.47, "along c": 0.56}, "electron_density_of_states_mass_mₑ": 0.77, "effective_density_of_conduction_states_at_300_K_per_cm3": 1.7e+19, "conduction_bottom_at": "zone-boundary point k = (0.5, 0.5, 0)", "distance_to_the_next_conduction_band_eV": 0.22, "hole_mass_mₑ": 1.1, "hole_masses_by_direction_mₑ": {"in the ab plane": 1.2, "along c": 1.0}, "hole_density_of_states_mass_mₑ": 2.9, "effective_density_of_valence_states_at_300_K_per_cm3": 1.2e+20, "valence_top_at": "near k = (0.38, 0.56, 0)", "distance_to_the_next_valence_band_eV": 0.0}, "ground_state": {"method": "r²SCAN", "program": "dft", "energy_above_hull_meV_per_atom": 62, "magnetic_order": "none"}, "notes_on_the_results": {"notes": ["The remaining notes are on the crystal's structure and ground state.", "The crystal lies 62 meV per atom above another structure of this formula, a measured one (COD 4027828) in space group P2_1/c."]}, "run_times": {"this_property": ["r²SCAN single point with band energies, 2 runs (7 atoms, 96 k-points): 7 s (bands at 1 k-point) and 12 s (bands at 56 k-points) on 4 vCPUs (Intel Xeon).", "r²SCAN single point with band energies, 5 runs (7 atoms, 96 k-points): from 4 s (bands at 284 k-points) to 7 s (bands at 320 k-points) on 16 vCPUs, summing to 23 s.", "BoltzTraP2, band interpolation and Boltzmann transport (7 atoms, 4 bands, 801 irreducible k-points): 33 s on 4 vCPUs (Intel Xeon).", "Together these used 9.6 vCPU-minutes."]}}